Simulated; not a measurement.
{"formula": "TiO2", "space_group": "P2_1/c", "property": "point defect", "of": {"defect": "Al on Ti's site"}, "method": {"name": "HSE06 supercell at one k-point, with the atoms held where r²SCAN left them after a search in PBEsol, and corrected for its size", "program": "VASP 6.6.1, with our DFT code for the band gap and the permittivities, and pydefect 0.10.1 for the correction", "known_error": "Only two deep acceptors' levels were checked, which were 0.06 and 0.13 eV deeper than measured; it binds localised holes less deeply than our study in r²SCAN, by up to 2 eV in the widest gaps."}, "notes": ["Charges from +1 to −1 were calculated, in a supercell of 96 atoms whose images lie 10.1 Å apart. There, at one mean-value k-point, away from Γ, VASP relaxed nine defect structures with PBEsol, and then, with r²SCAN, the best at each charge that the defect held. A relaxation stops, often at its first step in the second functional, once it is predicted to gain under 4 meV more in the first or 8 meV in the second, and that gain is counted. One that runs out of steps may have up to 50 meV left. The size correction (after Kumagai and Oba) uses a static permittivity of 21 to 30 by axis.", "This Al has no valence electron left to give once the defect's charge is −1, so at +1 the further holes are on the host's atoms. Only the nearest neighbours are listed, so longer bonds may be left out.", "The remaining notes are on the crystal's structure and ground state.", "The gap in r²SCAN is typically 20 to 30% too narrow, by our tests."], "caution": "Some of these results are doubtful; see the notes after them.", "structure": {"cell": {"a": 4.804, "b": 4.866, "c": 5.04, "beta": 99.87}, "sites": [["Ti", "4e", 0.223, 0.0545, 0.2855], ["O", "4e", 0.0537, 0.742, 0.5366], ["O", "4e", 0.4365, 0.1777, 0.6477]], "relaxed_in": "r²SCAN", "starting_structure": "a calculated one from the Materials Project"}, "values": {"host_band_gap_eV": 3.84, "stable_charges": [1, 0, -1], "transition_levels": [{"charges": "+1/0", "above_valence_band_eV": 0.54, "below_conduction_band_eV": 3.3}, {"charges": "0/-1", "above_valence_band_eV": 0.74, "below_conduction_band_eV": 3.1}]}, "ground_state": {"method": "r²SCAN", "program": "our DFT code", "energy_above_hull_meV_per_atom": 41, "magnetic_order": "none"}, "notes_on_the_results": {"notes": ["VASP then ran HSE06 on four of the defect's structures and on the perfect cell, with the atoms held. Those are the states that were stable in r²SCAN or might become so, and the hybrid hasn't tested any other charge. The valence-band top is the perfect cell's highest level, moved by r²SCAN's step from its k-point to the true top, and the gap of 3.8 eV is HSE06's by our DFT code.", "As the Fermi level rises through the gap, the defect's charge goes from +1 to 0, then −1. (+1/0) lies 0.54 eV above the valence-band top and 3.30 eV below the conduction-band bottom. (0/−1) lies 0.74 eV above the valence-band top and 3.10 eV below the conduction-band bottom.", "Counting from the valence-band top, the study from r²SCAN's energies, in the same gap, has (+1/0) at 0.46 eV; (0/−1) at 0.53 eV. That study's energy at a charge of 0 isn't plain r²SCAN's, whose self-interaction tends to spread a carrier. The trapped hole's energy is taken from its orbital, as calculated in the same structure without that carrier.", "At a charge of −1, it has 6 O at 1.85 to 2.03 Å, where Ti had 7 O at 1.86 to 2.22 Å (of which 1 O is now 2.58 Å away). At a charge of 0, with one unpaired electron and 59% of the atoms' spin on one O, it has 6 O at 1.84 to 2.00 Å, where Ti had 7 O at 1.86 to 2.22 Å (of which 1 O is now 2.67 Å away), and lies 0.3 Å off the site. At a charge of +1, it has 7 O at 1.86 to 2.21 Å, where Ti had 7 O at 1.86 to 2.22 Å, and lies 0.3 Å off the site, and two O have formed a bond of 1.51 Å.", "At a charge of +1, HSE06 leaves a force of 0.9 eV/Å, net of any in the perfect cell, on an atom, so that state might gain up to some tenths of an eV by relaxing. With self-interaction taken out, the study in r²SCAN traps a hole 0.53 eV from the valence-band top, at a charge of 0. Methods can differ by half an eV or more on such a carrier, even on one structure.", "The charge 0 is stable by only 0.10 eV, which is within this method's error, so it may not be stable at all. In such a compound of Ti, HSE06's gap may be too wide as well as too narrow, and the levels' depths err with it.", "The remaining notes are on the crystal's structure and ground state.", "The crystal lies 41 meV per atom above another structure of this formula, a measured one (COD 7206075) in space group I4_1/amd.", "Another structure of this formula, a measured one (COD 9001681) in space group P4_2/mnm, lies 27 meV per atom below the crystal."]}, "run_times": {"this_property": ["Our DFT code, r²SCAN single point (12 atoms, 90 k-points): 7 s on 4 vCPUs (AMD EPYC).", "Our DFT code, HSE06 single point with band energies (12 atoms, 90 k-points, bands at 5 k-points): 59 s on 16 vCPUs (AMD EPYC).", "Our DFT code, r²SCAN single point with band energies (12 atoms, 160 k-points, bands at 4 k-points): 10 s on 4 vCPUs (AMD EPYC).", "Our DFT code, r²SCAN DFPT Γ-point phonons, permittivity and Born charges with their ground state (12 atoms, 126 k-points, further k-points of its own for the field's response): 22 s on 16 vCPUs (AMD EPYC).", "pydefect, finite-size charge corrections, 20 runs: 2 to 4 s each on 4 vCPUs (AMD EPYC), summing to 52 s.", "Its runs, timed or not, include those on the perfect crystal, and the semilocal search for the defect's structures."]}}